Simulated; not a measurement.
{"series": "Guests making the same hops into vacancies of amorphous TaC, in which only the guest changes", "guest": "Be", "host": "amorphous TaC", "what": "One Be atom on a site of Ta, hopping into a vacancy of that site's element beside it. A real glass needn't diffuse by vacancies, which can close up, above all when it's warm.", "method": "Plane-wave PAW DFT in our DFT code, in neutral cells at the host's own lattice, with a Gaussian smearing of 0.1 eV and no vibrational terms. r²SCAN relaxed the atoms to about 0.025 eV/Å, and ran climbing-image elastic bands to 0.06, at the one k-point (¼, ¼, ¼) and without the program's default test that a top has only one unstable direction. Its energies are single points with a search for lower electronic states, on a shifted 2×2×2 mesh, with a smooth cutoff centred on 510 eV, and are extrapolated to no smearing. PBEsol and RPBE have the same structures, scaled to the host's volume in that functional, with no relaxation or search of their own, so a very low barrier can come out negative. They start from r²SCAN's state, or for a foreign guest from V to Ni afresh, with a moment on it.", "search": "The learned potential PET-MAD-S 1.6 tried 24 random vacancies, each with up to three of its nearest like atoms. 20 stayed open at both ends of a hop with a barrier, and each took its easiest such hop. r²SCAN ran 12 of them for the host's own atom, and these are among those that it confirmed. So they aren't a fair sample of all its sites, and probably favour that atom over a guest. A guest starts from that atom's band. The potential also relaxed three bowed paths for it, and r²SCAN ran the lowest that went another way, if that was about as low. Other neighbours' hops, and the vacancy's way back round the guest, weren't tried.", "definitions": "The substitution energy is that of exchanging a host atom for the guest, with both elements as reservoirs. It and the binding count from any lower state to which the host relaxed once its atom was put back (host_settled_by_eV). A vacancy's formation energy is against its own element too. The binding is positive where the guest makes the vacancy cheaper to form. The barrier is the path's top over its start. The activation over the host's own atom is the guest's barrier, less that atom's on the same hop and less the binding. An element's reference is its crystal, relaxed in each functional: hexagonal close-packed Be; body-centred cubic Ta. A rate is (kT/h) exp(−barrier/kT), with that prefactor assumed, for a guest that is already at the start. It ignores the hop back, and so is no rate of diffusion. Neighbours lie within 0.45 Å of the sum of the two covalent radii. Charges and volumes are Bader's, and are null where the program warned of unstable basins at or beside the guest, and for Be, whose charges proved erratic. Moments are Hirshfeld's, and in a host that is otherwise no magnet a small one on the cell alone may be an artefact. atoms_near lists those within 3.6 Å of the guest, by their x, y and z from it in Å. band is at the one k-point, and gives each image's distance of the guest from its start in Å, and its energy in eV. Of the other bands, an unfinished one was usually stopped as too high, so its top is no saddle, and one to no well ends under 0.05 eV below its top. band's_warnings are the program's own codes. estimated_change_at_a_relaxed_volume_eV comes from the pressures and the bulk modulus, and isn't included in any value.", "lab_check": "This sort of host hasn't been checked. In metallic glasses, changes between guests in the main method's mean activation over the host's own atom missed those in measured activation energies of diffusion by 105% of their size.", "known_errors": "Sites differ, and one guest's barriers in one host scatter by a median 60% of their mean. A missed path leaves a barrier too high. Twice as many bowed paths from another seed moved 48 barriers by a mean of 0.000 eV (0.0% of their mean size). Going from the one k-point to the mesh moved 1309 barriers of voids and vacancies by a mean of 0.05 eV (5% of their mean size), and a 3×3×3 mesh then moved 16 voids' barriers by a mean of 0.02 eV (1% of their mean size). VASP's r²SCAN, on the same structures, differed from 23 barriers by a mean of 0.005 eV (0.5% of their mean size). The test of a top's order left 13 voids' barriers unchanged, 12 of them in metallic glasses. Three more, in trial cells of nitrides, gave no comparison, as the repeat found a lower start. No larger cell was tried.", "the_host": {"cells": "3 periodic cells with no surface, chosen from four or five for a low energy and no strong Bragg peak, though so small a cell can be partly ordered or demixed. Learned potentials quenched them from the melt (NEP89, under 1 GPa, at about 800 K/ps; PET-MAD-S 1.6 at about 400 K/ps). The learned PET-MAD-S 1.6 annealed each briefly and kept whichever of 440 or more local disturbances, swaps of unlike atoms among them, lowered it, and r²SCAN relaxed it to about zero stress. Such a glass can still settle further, and a deposited film can be more porous, less pure or crystalline.", "atoms_in_a_cell": {"C": 56, "Ta": 56}, "in_r²SCAN_without_spin": {"density_g_cm3": 13.17, "one_cell's_rough_bulk_modulus_GPa": 240, "states_at_the_Fermi_level_per_eV_and_atom": 0.29, "mean_Bader_charges_e": {"C": -1.66, "Ta": 1.66}}}, "over_the_hops": {"on_Ta_sites": {"substitution_energy_eV": {"count": 4, "mean": {"r²SCAN": 2.23, "PBEsol": 2.4, "RPBE": 2.07}, "r²SCAN's_range": [1.61, 2.72], "r²SCAN's_standard_error": 0.28, "methods'_agreement_beyond_0.05_eV": {"on_each_member's_sign": {"agree": 4, "disagree": 0}, "on_each_pair's_order": {"agree": 5, "disagree": 0, "too_close_to_tell": 1}}}, "binding_to_the_vacancy_eV": {"count": 1, "mean": {"r²SCAN": -0.82, "PBEsol": -1.0, "RPBE": -0.82}, "methods'_agreement_beyond_0.05_eV": {"on_each_member's_sign": {"agree": 1, "disagree": 0}}}, "barrier_eV": {"count": 2, "mean": {"r²SCAN": 0.26, "PBEsol": 0.26, "RPBE": 0.27}, "r²SCAN's_range": [0.14, 0.39], "r²SCAN's_standard_error": 0.12, "methods'_agreement_beyond_0.05_eV": {"on_each_member's_sign": {"agree": 2, "disagree": 0}, "on_each_pair's_order": {"agree": 1, "disagree": 0}}}, "activation_over_the_host's_own_atom_eV": {"count": 1, "mean": {"r²SCAN": -0.51, "PBEsol": -0.36, "RPBE": -0.47}, "methods'_agreement_beyond_0.05_eV": {"on_each_member's_sign": {"agree": 1, "disagree": 0}}}}}, "hops": [{"hop": 1, "cell": 1, "between_sites_of": "Ta", "no_barrier": "From both sites the guest relaxed to within 1 Å of one place, so it makes no hop between them.", "left_the_site": "With no vacancy beside it, the guest slid 1.3 Å off the site.", "no_binding": "The guest's places with and without the vacancy are 1.8 Å apart, so the difference between two sites would count as binding.", "doubts": ["At the start, the guest lies over 1 Å from its place in the hop of the host's own atom."], "substitution_energy_eV": {"r²SCAN": 1.92, "PBEsol": 2.25, "RPBE": 1.81}, "barrier_of_the_host's_own_atom_eV": {"r²SCAN": 0.95, "PBEsol": 1.05, "RPBE": 0.99}, "in_r²SCAN": {"with_no_vacancy": {"distance_from_the_site_Å": 1.3, "neighbours": {"C": {"count": 2, "shortest_Å": 1.72, "mean_Å": 1.75}, "Ta": {"count": 5, "shortest_Å": 2.52, "mean_Å": 2.67}}, "charge_e": null, "moment_μB": 0.0}, "at_the_start": {"neighbours": {"C": {"count": 3, "shortest_Å": 1.77, "mean_Å": 1.88}, "Ta": {"count": 3, "shortest_Å": 2.96, "mean_Å": 3.02}}, "charge_e": null, "moment_μB": 0.0}}}, {"hop": 2, "cell": 2, "between_sites_of": "Ta", "doubts": ["Some of these results are doubtful; see the notes after them."], "barrier_eV": {"r²SCAN": 0.14, "PBEsol": 0.12, "RPBE": 0.13}, "substitution_energy_eV": {"r²SCAN": 1.61, "PBEsol": 1.67, "RPBE": 1.5}, "binding_to_the_vacancy_eV": {"r²SCAN": -0.82, "PBEsol": -1.0, "RPBE": -0.82}, "activation_over_the_host's_own_atom_eV": {"r²SCAN": -0.51, "PBEsol": -0.36, "RPBE": -0.47}, "barrier_of_the_host's_own_atom_eV": {"r²SCAN": 1.48, "PBEsol": 1.48, "RPBE": 1.42}, "vacancy's_formation_energy_with_no_guest_eV": {"r²SCAN": 2.58, "PBEsol": 2.63, "RPBE": 2.32}, "log10_of_the_hop's_rate_per_s": {"100 °C": {"r²SCAN": 11.0, "PBEsol": 11.2, "RPBE": 11.1, "spread": 0.2}, "400 °C": {"r²SCAN": 12.1, "PBEsol": 12.2, "RPBE": 12.1, "spread": 0.1}}, "in_r²SCAN": {"with_no_vacancy": {"distance_from_the_site_Å": 0.6, "neighbours": {"C": {"count": 3, "shortest_Å": 1.81, "mean_Å": 1.89}, "Ta": {"count": 4, "shortest_Å": 2.52, "mean_Å": 2.62}}, "charge_e": null, "moment_μB": 0.0}, "at_the_start": {"neighbours": {"C": {"count": 3, "shortest_Å": 1.78, "mean_Å": 1.84}, "Ta": {"count": 3, "shortest_Å": 2.42, "mean_Å": 2.67}}, "charge_e": null, "moment_μB": 0.0, "atoms_near": "C 0.19 -1.08 1.40; C -1.13 1.40 -0.54; C 1.72 0.74 0.21; Ta 0.35 2.22 0.90; Ta 2.31 -1.24 0.67; Ta -1.19 -2.50 0.85; C -1.01 -2.61 -1.21; C 0.88 0.18 -2.96; Ta 2.07 1.61 -1.76; C -1.29 1.58 2.47; C -2.91 -1.37 0.69; Ta -2.70 1.00 -1.94; C 0.37 1.47 -3.23"}, "at_the_top": {"neighbours": {"C": {"count": 2, "shortest_Å": 1.75, "mean_Å": 1.76}, "Ta": {"count": 3, "shortest_Å": 2.51, "mean_Å": 2.73}}, "charge_e": null, "moment_μB": 0.0}, "moving_most_across_the_top": "the guest", "jump_Å": 2.35, "neighbours_left_behind": 3, "other_atoms_that_moved_over_1_Å": ["C 1.5"], "band": [[0.0, 0.0], [0.4, 0.11], [1.1, -0.46], [1.7, -0.9], [1.9, -0.91], [2.2, -1.01], [2.2, -0.14], [2.3, -0.5], [2.4, -0.68]], "band's_warnings": ["neb_end_point"], "other_bands'_tops_eV": ["0.12"], "moved_with_spin": false, "rise_in_the_cell's_pressure_from_start_to_top_GPa": -0.09, "estimated_change_at_a_relaxed_volume_eV": {"barrier": -0.01}}, "notes_on_the_results": {"doubts": ["Between its ends the band dips 0.3 eV below both, so the barrier isn't that of leaving the lowest state on the way.", "At the end, a host atom lies over 1 Å from its place in the hop of the host's own atom."]}}, {"hop": 3, "cell": 2, "between_sites_of": "Ta", "no_binding": "The guest's places with and without the vacancy are 1.1 Å apart, so the difference between two sites might count as binding.", "doubts": ["At the start, the guest lies over 1 Å from its place in the hop of the host's own atom."], "barrier_eV": {"r²SCAN": 0.39, "PBEsol": 0.39, "RPBE": 0.41}, "end_over_start_eV": {"r²SCAN": -0.4, "PBEsol": -0.14, "RPBE": -0.31}, "substitution_energy_eV": {"r²SCAN": 2.69, "PBEsol": 2.58, "RPBE": 2.37}, "barrier_of_the_host's_own_atom_eV": {"r²SCAN": 1.49, "PBEsol": 1.47, "RPBE": 1.4}, "vacancy's_formation_energy_with_no_guest_eV": {"PBEsol": 3.8, "RPBE": 3.34}, "log10_of_the_hop's_rate_per_s": {"100 °C": {"r²SCAN": 7.7, "PBEsol": 7.6, "RPBE": 7.3, "spread": 0.4}, "400 °C": {"r²SCAN": 10.3, "PBEsol": 10.2, "RPBE": 10.0, "spread": 0.3}}, "in_r²SCAN": {"with_no_vacancy": {"distance_from_the_site_Å": 0.8, "neighbours": {"C": {"count": 3, "shortest_Å": 1.77, "mean_Å": 1.79}, "Ta": {"count": 5, "shortest_Å": 2.57, "mean_Å": 2.77}}, "charge_e": null, "moment_μB": 0.0}, "at_the_start": {"neighbours": {"C": {"count": 3, "shortest_Å": 1.81, "mean_Å": 1.89}, "Ta": {"count": 3, "shortest_Å": 2.57, "mean_Å": 2.78}}, "charge_e": null, "moment_μB": 0.0, "atoms_near": "C 1.13 -0.97 1.03; C -1.05 -1.41 -0.75; C -0.70 1.63 -0.78; Ta -2.27 0.23 -1.20; Ta 0.57 -2.60 -0.05; Ta -0.27 -1.53 -2.69; C -1.83 -0.92 2.52; Ta 0.77 3.10 -0.57; C 1.14 0.02 -3.06; Ta -2.21 -2.29 0.94; C -1.61 2.06 2.09; C 2.60 2.07 -0.52; C 1.48 -2.41 -1.94; Ta -0.39 1.47 -3.12; Ta 0.31 -2.01 2.90; Ta -3.16 0.65 1.58"}, "at_the_top": {"neighbours": {"C": {"count": 2, "shortest_Å": 1.81, "mean_Å": 1.86}, "Ta": {"count": 3, "shortest_Å": 2.72, "mean_Å": 2.95}}, "charge_e": null, "moment_μB": 0.0, "atoms_near": "C 0.52 -1.41 1.01; C -1.32 1.13 -0.77; C 1.80 1.44 -0.49; Ta 0.08 2.66 -0.59; C -1.79 -2.06 -0.81; Ta -0.08 -3.03 -0.04; Ta -2.87 -0.31 -1.15; C 0.49 -0.51 -3.04; Ta 1.89 0.91 -2.48; Ta -1.04 0.95 -3.10; C -2.25 1.55 2.11; C 0.78 1.46 3.05; Ta -0.93 -2.05 -2.68; C 0.83 -2.91 -1.92"}, "moving_most_across_the_top": "the guest", "at_the_end": {"neighbours": {"C": {"count": 3, "shortest_Å": 1.74, "mean_Å": 1.86}, "Ta": {"count": 1, "shortest_Å": 2.67, "mean_Å": 2.67}}, "charge_e": null, "moment_μB": 0.0}, "jump_Å": 2.56, "neighbours_left_behind": 5, "other_atoms_that_moved_over_1_Å": [], "band": [[0.0, 0.0], [0.4, 0.23], [0.8, 0.42], [1.2, 0.31], [1.5, 0.11], [1.9, -0.13], [2.3, -0.41], [2.6, -0.51], [2.6, -0.2], [2.6, -0.35], [2.6, -0.43]], "band's_warnings": ["neb_end_point"], "other_bands'_tops_eV": ["0.50"], "moved_with_spin": false, "rise_in_the_cell's_pressure_from_start_to_top_GPa": -0.09, "estimated_change_at_a_relaxed_volume_eV": {"barrier": 0.0}}}, {"hop": 4, "cell": 3, "between_sites_of": "Ta", "no_barrier": "The guest hardly rests at its start, as its path rises by under 0.05 eV, on the band or in the single points.", "no_binding": "The guest's places with and without the vacancy are 1.7 Å apart, so the difference between two sites might count as binding.", "doubts": ["At the start, the guest lies over 1 Å from its place in the hop of the host's own atom."], "substitution_energy_eV": {"r²SCAN": 2.72, "PBEsol": 3.11, "RPBE": 2.6}, "barrier_of_the_host's_own_atom_eV": {"r²SCAN": 1.77, "PBEsol": 1.96, "RPBE": 1.72}, "vacancy's_formation_energy_with_no_guest_eV": {"r²SCAN": 3.44, "PBEsol": 4.07, "RPBE": 3.24}, "in_r²SCAN": {"with_no_vacancy": {"distance_from_the_site_Å": 0.9, "neighbours": {"C": {"count": 2, "shortest_Å": 1.79, "mean_Å": 1.93}, "Ta": {"count": 5, "shortest_Å": 2.49, "mean_Å": 2.77}}, "charge_e": null, "moment_μB": 0.0}, "at_the_start": {"neighbours": {"C": {"count": 2, "shortest_Å": 1.76, "mean_Å": 1.8}, "Ta": {"count": 4, "shortest_Å": 2.82, "mean_Å": 2.94}}, "charge_e": null, "moment_μB": 0.0, "atoms_near": "C -1.12 0.82 1.08; C 0.79 -0.45 -1.59; C 0.63 -2.66 0.69; Ta -0.46 0.80 -2.67; Ta -2.18 1.88 -0.45; Ta 2.00 -2.01 -0.75; Ta -1.04 -0.17 2.91; Ta 1.69 -1.40 2.22; C -2.45 0.40 -1.89; C 1.62 2.52 -1.62; Ta 2.60 0.75 -2.13"}}}], "run_times": ["r²SCAN relaxations and elastic bands in our DFT code, for a hop into a vacancy, 4 runs (111 atoms): 25 to 54 s each on one H200.", "searches for lower electronic states, and single points in r²SCAN, PBEsol and RPBE, in our DFT code, 6 runs (111 to 112 atoms): 33 to 118 s each on one H200.", "a search for paths on the learned potential PET-MAD-S 1.6, 4 runs (111 atoms): 42 to 776 s each on 4 vCPUs (AMD EPYC, Intel Xeon).", "r²SCAN relaxations and elastic bands in our DFT code, for a hop into a vacancy, 4 runs (111 atoms): 19 to 80 s each on one H100.", "searches for lower electronic states, and single points in r²SCAN, PBEsol and RPBE, in our DFT code, 9 runs (111 to 112 atoms): 33 to 107 s each on one H100.", "r²SCAN relaxations in our DFT code, of a guest on the host's site, 4 runs (112 atoms): 277 to 392 s each on 8 vCPUs (AMD EPYC 9755).", "r²SCAN relaxation of an element's crystal in our DFT code, 2 runs (1 to 2 atoms): 7 to 11 s each on 8 vCPUs (AMD EPYC).", "PBEsol relaxation of an element's crystal in our DFT code, 2 runs (1 to 2 atoms): 6 to 8 s each on 8 vCPUs (AMD EPYC).", "RPBE relaxation of an element's crystal in our DFT code, 2 runs (1 to 2 atoms): 6 to 9 s each on 8 vCPUs (AMD EPYC)."]}